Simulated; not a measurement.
{"formula": "Ag6MgF8", "space_group": "R-3", "property": "Seebeck coefficient against doping and temperature", "of": {"carriers": "holes"}, "method": {"name": "Boltzmann equation at a constant relaxation time, on HSE06's bands with spin–orbit coupling, as our own script fitted them to its levels and r²SCAN's", "program": "The DFT code and BoltzTraP2 26.3.1", "known_error": "In our tests on 16 doped crystals with gaps under 1 eV in r²SCAN, it missed 66 measured coefficients by 20 μV/K in the median, and nine in ten by under 70."}, "notes": ["BoltzTraP2 interpolated the bands from 83 k-points that symmetry leaves distinct, and misses further points near the edges by about 2 meV.", "Each mass is that of one parabolic band with as many holes and the same conductivity or Seebeck coefficient.", "The values without an axis are for grains of all orientations side by side.", "While one sign of carrier conducts, the coefficient depends on how the relaxation time changes with energy, and not on its length. The second set of values has scattering in proportion to the density of states, which in doped crystals missed measurements by more, nearly always falling short, and sometimes had the wrong sign.", "Doping only moves the Fermi level in the static crystal's bands, which is crude at 10²¹ per cm³. Phonon drag and polarons are left out, and whether the crystal can be so doped or so heated isn't calculated.", "The remaining notes are on the crystal's structure and ground state.", "r²SCAN puts Cu's and Ag's filled d levels too high, so such a compound's gap is typically 1 to 2 eV too narrow, and can close."], "caution": "Some of these results are doubtful; see the notes after them.", "values": {"net_doping_per_cm3": [1e+18, 1e+19, 1e+20, 1e+21], "seebeck_coefficient_microvolt_per_K": {"300 K": [846, 648, 450, 250], "600 K": [890, 692, 493, 294], "900 K": [919, 720, 522, 323]}, "seebeck_coefficient_with_scattering_by_density_of_states_microvolt_per_K": {"300 K": [867, 669, 471, 272], "600 K": [896, 698, 499, 299], "900 K": [918, 720, 522, 322]}, "seebeck_coefficient_by_axis_microvolt_per_K": {"a": {"300 K": [844, 645, 446, 246], "600 K": [886, 688, 490, 290], "900 K": [916, 718, 519, 321]}, "c": {"300 K": [855, 656, 458, 260], "600 K": [899, 700, 502, 303], "900 K": [925, 726, 528, 329]}}, "conductivity_over_relaxation_time_1e18_per_ohm_m_s": {"300 K": [0.00081, 0.0081, 0.08, 0.77], "600 K": [0.00056, 0.0056, 0.056, 0.54], "900 K": [0.00044, 0.0044, 0.044, 0.43]}, "conductivity_over_relaxation_time_by_axis_1e18_per_ohm_m_s": {"a": {"300 K": [0.00089, 0.0089, 0.088, 0.84], "600 K": [0.0006, 0.006, 0.059, 0.58], "900 K": [0.00047, 0.0047, 0.047, 0.46]}, "c": {"300 K": [0.00064, 0.0064, 0.064, 0.61], "600 K": [0.00048, 0.0048, 0.048, 0.47], "900 K": [0.0004, 0.004, 0.039, 0.39]}}, "fermi_level_below_the_valence_band_top_eV": {"300 K": [-0.22, -0.16, -0.1, -0.03], "600 K": [-0.47, -0.35, -0.23, -0.1], "900 K": [-0.73, -0.55, -0.37, -0.19]}, "conductivity_mass_in_electron_masses": {"300 K": [35, 35, 35, 37], "600 K": [51, 51, 51, 52], "900 K": [64, 64, 64, 65]}, "seebeck_mass_in_electron_masses": {"300 K": [15, 15, 15, 15], "600 K": [11, 11, 11, 10], "900 K": [9.0, 9.0, 8.9, 8.8]}, "highest_power_factor_over_relaxation_time_1e10_W_per_m_K2_s": {"300 K": 4.8, "600 K": 4.7, "900 K": 4.5}, "doping_at_that_power_factor_per_cm3": {"300 K": 1e+21, "600 K": 1e+21, "900 K": 1e+21}, "seebeck_coefficient_at_that_power_factor_microvolt_per_K": {"300 K": 250, "600 K": 294, "900 K": 323}, "gap_of_these_bands_eV": 2.28}, "structure": {"cell": {"a": 7.069, "c": 14.085}, "sites": [["Ag", "18f", 0.0004, 0.4228, 0.9063], ["Mg", "3a", 0, 0, 0], ["F", "6c", 0, 0, 0.3508], ["F", "18f", 0.0296, 0.7875, 0.9191]], "relaxed_in": "r²SCAN", "starting_structure": "a calculated one from the Alexandria database"}, "ground_state": {"method": "r²SCAN", "program": "dft", "energy_above_hull_meV_per_atom": 24, "magnetic_order": "none"}, "notes_on_the_results": {"notes": ["The holes are so heavy that they may hop rather than move in bands, which the calculation assumes.", "The bands are r²SCAN's, corrected by a fit to HSE06's own levels at 36 k-points. Near the edges the fit misses a point that is left out of it by about 3 meV, on average.", "The bands have a gap of 2.28 eV, against a gap of 0.98 eV in r²SCAN with spin–orbit coupling.", "Within 0.3 eV of their top, the valence bands have maxima at the zone-boundary point k = (0, 0, 1.5) (one valley), at the zone-boundary point k = (0, 0, 1.5) (one valley, 0.04 eV lower), at a point near k = (0.75, −0.43, 0.01) (2 valleys, 0.14 eV lower), at a point near k = (0.08, 0.29, 1.21) (6 valleys, 0.20 eV lower) and further off at other points. Here k is in the reciprocal axes of the conventional cell. Valleys with a barrier of under 15 meV between them count as one.", "The highest power factor is sought among the dopings of 10¹⁷ to 10²¹ per cm³ that give the coefficient the carriers' own sign, and leave the Fermi level within 0.5 eV of the gap. At 300, 600 and 900 K it is still rising at one of those limits."]}, "run_times": {"this_property": ["r²SCAN+SOC single point with band energies, 5 runs (15 atoms, 50 k-points): from 10 s (bands at 6 k-points) to 33 s (bands at 68 k-points) on 16 vCPUs (Intel Xeon), summing to 89 s.", "Gaussian-process model of a hybrid's correction to the bands, 3 runs: 1 to 2 s each on 4 vCPUs (AMD EPYC), summing to 4 s.", "HSE06+SOC single point with band energies, 4 runs (15 atoms, 3×3×3 k-mesh, light settings): from 64 s (bands at 6 k-points) to 3.5 min (bands at 9 k-points) on 32 vCPUs, summing to 8.2 min.", "BoltzTraP2, band interpolation and Boltzmann transport (15 atoms, 20 bands, 83 irreducible k-points): 11 s on 4 vCPUs (AMD EPYC).", "BoltzTraP2, band interpolation and search for valleys (15 atoms, 20 bands, 83 irreducible k-points): 3 s on 4 vCPUs (AMD EPYC).", "Together these used 4.8 vCPU-hours."]}}